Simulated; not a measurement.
{"formula": "RbCa2ReN4", "space_group": "Pmn2_1", "property": "refractive index and optical absorption", "method": {"name": "r²SCAN by independent particles, moved to HSE06's gap, without excitons, local fields, phonons or spin–orbit coupling", "program": "dft", "known_error": "In our tests on 54 crystals with direct gaps over 1.2 eV, it missed the refractive index measured below the gap by 3% on average, while Abbe numbers were about a quarter too high, and absorption near the edge was often only half the measured."}, "notes": ["If p, d or f levels of Re form a band edge, spin–orbit coupling mixes them, which can brighten a weak or forbidden transition, though not one that parity forbids.", "The onsets share the error of HSE06's gap. In our tests on 150 semiconductors to which it gave 1 to 4 eV, HSE06 missed the measured gap by 0.3 eV on average, and was up to about 1 eV too narrow in ionic ones.", "Coordinates of k are in the reciprocal axes of the conventional cell.", "The remaining notes are on the crystal's structure and ground state.", "The gap in r²SCAN is typically 20 to 30% too narrow, by our tests."], "values": {"refractive_index_at_long_wavelengths": 2.18, "electronic_permittivity": 4.77, "refractive_index_at_589_nm": 2.29, "refractive_index_at_589_nm_by_polarisation": {"along a": 2.28, "along b": 2.29, "along c": 2.28}, "birefringence_at_long_wavelengths": 0.012, "birefringence_at_589_nm": 0.017, "abbe_number": 15, "onset_of_direct_absorption_at_1_per_μm_eV": 4.03, "onset_above_band_gap_eV": 0.08, "onset_of_direct_absorption_at_10_per_μm_eV": 4.11, "direct_absorption_at_589_nm_per_μm": 0, "efficiency_of_an_ideal_solar_cell_0.5_μm_thick_by_direct_absorption_percent": 0.0}, "structure": {"cell": {"a": 8.399, "b": 5.857, "c": 5.873}, "sites": [["Rb", "2a", 0, 0.2059, 0], ["Ca", "4b", 0.247, 0.3044, 0.4943], ["Re", "2a", 0, 0.7949, 0.4787], ["N", "2a", 0, 0.1038, 0.5067], ["N", "2a", 0, 0.7289, 0.1764], ["N", "4b", 0.1784, 0.6761, 0.609]], "relaxed_in": "r²SCAN", "starting_structure": "a calculated one from the Alexandria database"}, "ground_state": {"method": "r²SCAN", "program": "dft", "energy_above_hull_meV_per_atom": 0, "magnetic_order": "none"}, "notes_on_the_results": {"notes": ["Every transition is moved up by 0.71 eV, which makes the least direct gap 4.01 eV, as in HSE06. The band gap in HSE06 is 3.95 eV, and without phonons nothing is absorbed between the two.", "The transition across r²SCAN's least direct gap, at a point near k = (0, 0.47, 0.33), is forbidden or nearly so: its Kane energy 2|p|²/m is under 0.01 eV. The first transition at that point whose mean Kane energy is 1 eV or more lies 0.13 eV higher.", "The polarisations' onsets lie close together: their spread, from where one reaches 1 per μm to where all do, is 0.08 eV.", "Up to 11 eV, the mean ε₂, smoothed by 0.1 eV, has peaks of 8.1 at 4.5 eV, 5.9 at 5.5 eV, 4.3 at 6.8 eV and 8.4 at 7.8 eV."]}, "run_times": {"this_property": ["HSE06 single point with band energies (16 atoms, 24 k-points, bands at 8 k-points): 27 s on 16 vCPUs (AMD EPYC).", "r²SCAN single point with independent-particle optics (16 atoms, 72 k-points, 36-point k-mesh for the optics, 152 bands, k·p interpolation between the k-points): 65 s on 4 vCPUs (AMD EPYC).", "r²SCAN single point with independent-particle optics (16 atoms, 72 k-points, 1 k-point for the optics, 58 empty bands): 34 s on 4 vCPUs (AMD EPYC).", "Together these used 14 vCPU-minutes."]}}